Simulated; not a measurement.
{"formula": "Mg3Ag2In3", "space_group": "R32", "property": "relaxed structure and formation energy", "method": {"name": "r²SCAN", "program": "dft", "known_error": "On alloys and other crystals with few anions or none in our tests, it missed measured formation enthalpies by 0.05 eV per atom and volumes by 1.5% on average. Its competing phases and elements may have used any of our builds. Put on one zero, their energies agreed within 0.13 meV per atom in nine of ten, but about one magnetic run in fifty ended in another state."}, "notes": ["A learned potential took the relaxation's first steps, and DFT finished it. No distortion of lower symmetry was looked for, except any that an order of spins or orbitals brings, so the crystal may be unstable against one.", "The hull is built from a list of measured and predicted phases of these elements, in the same method. Most of those were relaxed by a learned potential and then loosely by DFT, which in a few left the potential's cell as it was.", "In our tests the cohesive energies of 22 transition metals missed by 0.4 eV per atom on average, and a compound carries its elements' errors in proportion.", "The states at the Fermi level are averaged over about 0.1 eV.", "The formation energy is relative to hcp Mg, fcc Ag and tetragonal In.", "Our list of phases has no other structure of this formula, so none was compared."], "values": {"formation_energy_eV_per_atom": -0.1, "energy_above_hull_meV_per_atom": 53, "cohesive_energy_eV_per_atom": 2.36, "band_gap_eV": 0.0, "states_at_fermi_level_per_eV_per_atom": 0.37, "unenhanced_sommerfeld_coefficient_mJ_per_K2_per_mol_of_atoms": 0.88, "density_g_per_cm3": 6.19, "volume_Å3_per_atom": 21.22, "magnetic_order": "none", "dimensions_of_bonding": 3, "is_polar": false, "nearest_neighbours_Å": {"Mg–In": 2.81, "Ag–In": 2.94}, "neighbours": {"Mg": "6 In (2 at 2.81, 2 at 3.26 and 2 at 3.27 Å), 4 Ag (2 at 2.99 and 2 at 3.17 Å) and 2 Mg at 3.26 Å", "Ag": "6 In (3 at 2.94 and 3 at 3.31 Å) and 6 Mg (3 at 2.99 and 3 at 3.17 Å) [distorted icosahedron]", "In": "6 Mg (2 at 2.81, 2 at 3.26 and 2 at 3.27 Å), 4 Ag (2 at 2.94 and 2 at 3.31 Å) and 2 In at 3.26 Å"}, "lowest_mixture_of_other_formulas": [{"formula": "MgAgIn", "space_group": "P-62m", "share_of_atoms": 0.75, "formation_energy_eV_per_atom": -0.159, "structure_is_from": "Alexandria"}, {"formula": "MgIn", "space_group": "P4/mmm", "share_of_atoms": 0.25, "formation_energy_eV_per_atom": -0.136, "structure_is_from": "the Materials Project"}], "energy_above_that_mixture_meV_per_atom": 53}, "structure": {"cell": {"a": 7.856, "c": 9.531}, "sites": [["Mg", "9d", 0.2803, 0, 0], ["Ag", "6c", 0, 0, 0.2389], ["In", "9e", 0.7214, 0, 0.5]], "relaxed_in": "r²SCAN", "before_relaxation": {"source": "a calculated one from the Alexandria database", "space_group": "R32", "cell": {"a": 7.866, "c": 9.718}, "sites": [["Mg", "9d", 0.2609, 0, 0], ["Ag", "6c", 0, 0, 0.2393], ["In", "9e", 0.7381, 0, 0.5]]}}, "notes_on_the_results": {"notes": ["No moments survive from a start with parallel spins."]}, "run_times": {"relaxation_and_ground_state": ["The learned potential PET-MAD, first guess at the structure, which DFT may not use (8 atoms): 9 s on 4 vCPUs (AMD EPYC).", "r²SCAN single point, 4 runs (8 atoms): from 8 s (196 k-points, light settings) to 25 s (9×9×9 k-mesh) on 4 vCPUs, summing to 63 s.", "r²SCAN relaxation, 2 runs (8 atoms): 12 s (256 k-points, 6 steps) and 21 s (9×9×9 k-mesh, 7 steps) on 16 vCPUs (AMD EPYC).", "r²SCAN single point with band energies (8 atoms, 256 k-points, bands at 155 k-points): 11 s on 16 vCPUs (AMD EPYC).", "Together these used 17 vCPU-minutes."]}}